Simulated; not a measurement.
{"formula": "Ca3Fe2Si3O12", "space_group": "Ia-3d", "property": "relaxed structure and ground state", "method": {"name": "optB88-vdW", "program": "VASP 6.6.1", "in_general": "The crystal is relaxed with density functional theory in VASP, a plane-wave PAW code, using optB88-vdW, a nonlocal van der Waals functional, with spin. DFT starts from a learned potential's guess (PET-MAD or PET-OMat) where that lies near the starting structure, and from the starting structure too where the guess goes far. A few collinear magnetic orders are tried wherever a moment survives, and the relaxation keeps the starting symmetry unless such an order lowers it. All this is at 0 K, for perfectly ordered crystals, without zero-point energy, spin–orbit coupling or a Hubbard U. VASP gives the energies, forces and stresses, and our own optimiser moves the atoms and the cell, with the stress corrected for the finite cutoff.", "caveats": ["This functional's exchange is a GGA's, which makes a magnetic insulator's gap far too narrow, or closes it. In our test rev-vdW-DF2 gave NiCl₂ 1.0 eV, where HSE06 gave 4.2."]}, "notes": ["This functional's exchange is a GGA's, which makes a magnetic insulator's gap far too narrow, or closes it. In our test rev-vdW-DF2 gave NiCl₂ 1.0 eV, where HSE06 gave 4.2."], "values": {"volume_Å3_per_atom": 11.13, "density_g_per_cm3": 3.79, "formation_energy_eV_per_atom": -2.811, "band_gap_eV": 0.97, "least_direct_gap_eV": 0.97, "magnetic_order": "antiferromagnetic", "net_spin_moment_μB_per_formula_unit": 0.0, "largest_atomic_spin_moment_μB": 3.84}, "structure": {"cell": {"a": 12.123}, "sites": [["Ca", "24c", 0.125, 0, 0.25], ["Fe", "16a", 0, 0, 0], ["Si", "24d", 0.375, 0, 0.25], ["O", "96h", 0.0392, 0.0501, 0.6559]], "relaxed_in": "optB88-vdW", "starting_structure": "a measured one from the Crystallography Open Database", "before_relaxation": {"space_group": "Ia-3d", "cell": {"a": 12.064}, "sites": [["Ca", "24c", 0.125, 0, 0.25], ["Fe", "16a", 0, 0, 0], ["Si", "24d", 0.375, 0, 0.25], ["O", "96h", 0.0393, 0.0486, 0.6554]]}}, "measured": ["Measured at an unlisted temperature: a = 12.064 Å (Pilati et al., Acta Crystallographica B, 1996; COD 2101484). The relaxed volume is 1.5% larger. In the measured cell, the relaxed fractional coordinates put every atom within 0.02 Å of its measured place."], "notes_on_the_results": {"notes": ["Relaxed Ca₃Fe₂Si₃O₁₂: space group Ia-3d, 80 atoms in the primitive cell, 11.13 Å³ per atom, 3.79 g/cm³", "Neighbours: Ca has 8 O (4 at 2.37 and 4 at 2.50 Å). Fe has 6 O at 2.04 Å [FeO₆ octahedron]. Si has 4 O at 1.66 Å [SiO₄ tetrahedron, angles 102 to 113°]. O has 1 Si at 1.66 Å, 1 Fe at 2.04 Å (Si–O–Fe 132°) and 2 Ca at 2.37 and 2.50 Å. The shortest Ca–Si distance is 3.03 Å, Ca–Fe 3.39 Å, Fe–Si 3.39 Å, Ca–Ca 3.71 Å and Si–Si 3.71 Å.", "Formation energy: −2.811 eV per atom, from fcc Ca (space group Fm-3m), ferromagnetic bcc Fe (space group Im-3m), Si (space group Fd-3m) and O₂ molecules.", "Magnetism: antiferromagnetic, with no net moment. Spins are opposed in half of the Fe–Fe pairs at 5.25 Å and in 2/3 at 6.06 Å. The moments within atomic spheres, whose radii are about 0.4 of each atom's shortest bond and so grow with it, are Fe ±3.84, O ±0.10 μB. A doubled cell would be over our limit of 80 atoms, so spins that are one cell apart were parallel in every start.", "This is the lowest state found from five collinear starts. On the structure relaxed from parallel spins, rougher runs with fewer k-points give the states these energies in meV per Fe, by the share of Fe–Fe pairs that are opposed: this order (half at 5.25 Å), −21; all at 5.25 Å, −20; parallel, 0; no moments, +899. With the full k-points, and relaxed only where that promised a gain, this state lies 21 meV per Fe below parallel spins. This order promised next to none, so its structure is the one to which the parallel start relaxed. In the list, the state at +899 is a metal.", "Band gap (optB88-vdW): 0.97 eV, direct, at Γ. The valence bands are as high at N, to within 0.01 eV."]}, "run_times": {"this_calculation": ["The learned potential PET-OMat, first guess at the structure, which DFT may not use (80 atoms): 8 s on 4 vCPUs (Intel Xeon).", "VASP, optB88-vdW single point, 12 runs (80 atoms): from 6.0 min (3×3×3 k-mesh, light settings) to 24 min (3×3×3 k-mesh, spin-polarised) on 32 vCPUs, summing to 2.8 h.", "The learned potential PET-OMat, finite-difference Hessian to precondition DFT's relaxation, 3 runs (80 atoms): 14 to 16 s each on 4 vCPUs (AMD EPYC), summing to 44 s.", "VASP, optB88-vdW relaxation, 3 runs (80 atoms, 3×3×3 k-mesh): from 28 min (5 steps) to 39 min (spin-polarised, 3 steps) on 32 vCPUs, summing to 1.7 h.", "VASP, optB88-vdW single point with band energies (80 atoms, 3×3×3 k-mesh, bands at 83 k-points, spin-polarised): 4.0 h on 32 vCPUs (AMD EPYC).", "Together these used 272 vCPU-hours."]}}